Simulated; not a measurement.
{"formula": "Rb2EuGaSi4O12", "space_group": "C2/c", "property": "orbital make-up of the electronic states", "method": {"name": "r²SCAN, with Löwdin's projections of the states", "program": "our DFT code", "known_error": "In our tests on 61 crystals, our DFT code and VASP agreed within 0.05 eV on a centre and 1 point on a share nine times in ten, but another choice of orbitals often changes a share by 10 to 60% of itself, and typically moves a centre by 0.1 eV, or by 0.3 for an early metal's d and 0.7 for a metal's p."}, "notes": ["Our DFT code projects the states on free atoms' orbitals, made orthogonal by Löwdin's method, and our own script averages over energy, so counts and shares are approximate.", "A shell's centre is the mean energy of the middle 80% of its filled states, over all its element's atoms, and its marks are the means around their 10% and 90% points. Its count includes its share of the bonds, so a formally empty shell has one too.", "What a shell has below the lowest energy that is counted, as in the 2s bands of N, O and F, is left out, so its count can be short.", "Energies are from the valence-band top, and states are counted down to −12 eV, or −17 for Rb 4p and Ga 4s. A shell may have gaps between its marks, so its centre is a mean and needn't be a level. Weight in a distant band can pull a mark far out, and the centre too.", "The shares of the highest filled and the lowest empty state are means over any states that are degenerate with them. Those within 0.3 eV can differ, since a flatter band nearby can outweigh that state.", "The rest of the states lies in shells that aren't named, such as most elements' outer s, or in no orbital, as between the atoms. Most metals' empty p shells aren't projected on, so their neighbours' counts and shares take in part of that weight.", "The d shell of Eu is wide enough to take in part of the neighbours' states, so its weight in the filled states can be too high.", "These states are calculated without spin–orbit coupling, which would split Eu 4f and Rb 4p.", "The remaining notes are on the crystal's structure and ground state.", "r²SCAN puts Eu's filled 4f levels too high, which narrows the gap of a compound of divalent Eu or closes it, and its volume can be 5% too small. It also binds trivalent Eu too weakly, by about 0.6 eV for each Eu atom beyond its usual error, in our test against measurement.", "Beside the open 4f shell of trivalent Ce, Eu or Yb, the gap in r²SCAN usually opens at the 4f levels, and was 4 to 8 times too narrow in our tests on five oxides.", "r²SCAN can choose the wrong magnetic order, or give one to a crystal that really has none."], "caution": "The crystal's structure or ground state is in some doubt; see the notes after the results.", "structure": {"cell": {"a": 27.12, "b": 7.354, "c": 14.936, "beta": 123.51}, "sites": [["Rb", "8f", 0.0348, 0.237, 0.4544], ["Rb", "8f", 0.1917, 0.0039, 0.9647], ["Eu", "8f", 0.231, 0.2179, 0.7501], ["Ga", "8f", 0.0694, 0.1991, 0.7258], ["Si", "8f", 0.0625, 0.2694, 0.9229], ["Si", "8f", 0.1194, 0.1404, 0.1617], ["Si", "8f", 0.1618, 0.4753, 0.2961], ["Si", "8f", 0.167, 0.4713, 0.5082], ["O", "8f", 0.005, 0.3237, 0.6201], ["O", "8f", 0.0675, 0.1381, 0.8417], ["O", "8f", 0.0727, 0.0101, 0.1655], ["O", "8f", 0.0927, 0.1536, 0.0334], ["O", "8f", 0.0974, 0.4598, 0.9427], ["O", "8f", 0.1124, 0.3426, 0.201], ["O", "8f", 0.1395, 0.3143, 0.7717], ["O", "8f", 0.1717, 0.2946, 0.5755], ["O", "8f", 0.1754, 0.4035, 0.4113], ["O", "8f", 0.1871, 0.0767, 0.2287], ["O", "8f", 0.212, 0.3653, 0.0741], ["O", "8f", 0.2221, 0.4789, 0.3]], "relaxed_in": "r²SCAN", "starting_structure": "a measured one from the Crystallography Open Database"}, "values": {"filled_shells": {"Rb 4p": {"electrons_per_atom": 6.0, "centre_eV": -9.21, "lower_mark_eV": -9.5, "upper_mark_eV": -8.9}, "Eu 5d": {"electrons_per_atom": 1.1, "centre_eV": -2.92, "lower_mark_eV": -5.1, "upper_mark_eV": -1.3}, "Eu 4f": {"electrons_per_atom": 6.2, "centre_eV": -0.75, "lower_mark_eV": -1.8, "upper_mark_eV": -0.1}, "Ga 4s": {"electrons_per_atom": 0.5, "centre_eV": -6.96, "lower_mark_eV": -8.6, "upper_mark_eV": -4.6}, "Ga 4p": {"electrons_per_atom": 0.8, "centre_eV": -4.49, "lower_mark_eV": -6.6, "upper_mark_eV": -2.5}, "Si 3p": {"electrons_per_atom": 0.9, "centre_eV": -4.8, "lower_mark_eV": -7.5, "upper_mark_eV": -2.4}, "O 2p": {"electrons_per_atom": 5.1, "centre_eV": -2.98, "lower_mark_eV": -6.4, "upper_mark_eV": -1.1}}, "shares_within_0.3_eV_of_the_valence_band_top_percent": {"Eu 4f": 81, "O 2p": 16, "the rest": 2}, "shares_within_0.3_eV_of_the_conduction_band_bottom_percent": {"Eu 4f": 86, "O 2p": 12, "the rest": 2}, "shares_of_the_highest_filled_state_percent": {"Eu 4f": 84, "O 2p": 14, "the rest": 2}, "shares_of_the_lowest_empty_state_percent": {"Eu 4f": 86, "O 2p": 11, "Si 3p": 1, "the rest": 2}, "other_spins_edge_below_the_valence_band_top_eV": 0.7, "other_spins_edge_above_the_conduction_band_bottom_eV": 3.63, "top_and_bottom_have_opposite_spins": false}, "ground_state": {"method": "r²SCAN", "program": "our DFT code", "energy_above_hull_meV_per_atom": 0, "magnetic_order": "ferromagnetic", "kind_of_order_is_decided_in_this_method": false}, "notes_on_the_results": {"notes": ["The highest energy at which Rb 4p holds most of the states is −8.90 eV, with no empty range between that and the next filled states.", "The remaining notes are on the crystal's structure and ground state.", "Its Eu has a moment of about 6 μB, which marks it as trivalent, or nearly so. The real trivalent ion has no moment in its ground state, since its orbital moment, which is left out here, cancels its spin. r²SCAN also puts its one empty majority-spin 4f level at or just above the Fermi level, which closes any real gap or makes it far too narrow.", "The magnetic order is undecided, since the lowest states are too close to rank with confidence."]}, "run_times": {"this_property": ["Our DFT code, r²SCAN single point with density of states (80 atoms, 5×5×5 k-mesh, 9×9×9 k-mesh for the density of states, spin-polarised): 2.7 h on 16 vCPUs (Intel Xeon)."]}}